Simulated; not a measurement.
{"formula": "ScHf4Fe5", "space_group": "P4/mmm", "property": "magnetic ground state among collinear orders", "method": {"name": "r²SCAN", "program": "dft", "known_error": "On metals of V to Ni other than oxides and halides in our tests, it told rightly whether a magnet has a net moment or is an antiferromagnet in 82 of 96, made strong magnets' net moments 14% too large on average, and gave moments to 13 of 22 that have no magnetic order. Its competing phases and elements may have used any of our builds. Put on one zero, their energies agreed within 0.13 meV per atom in nine of ten, but about one magnetic run in fifty ended in another state."}, "notes": ["The values leave out spin–orbit coupling.", "r²SCAN puts the magnetic metals Cr, Fe and Co too low in energy beside many of their compounds, so one that has been made can seem unstable, most of all where that element is among its competing phases."], "values": {"magnetic_order": "none", "kind_of_order_is_decided_in_this_method": true, "net_moment_μB_per_formula_unit": 0.0}, "structure": {"cell": {"a": 3.118, "c": 15.596}, "sites": [["Sc", "1a", 0, 0, 0], ["Hf", "2g", 0, 0, 0.1977], ["Hf", "2g", 0, 0, 0.3994], ["Fe", "1d", 0.5, 0.5, 0.5], ["Fe", "2h", 0.5, 0.5, 0.1046], ["Fe", "2h", 0.5, 0.5, 0.3018]], "relaxed_in": "r²SCAN", "starting_structure": "a calculated one from the Alexandria database"}, "ground_state": {"method": "r²SCAN", "program": "dft", "energy_above_hull_meV_per_atom": 112}, "notes_on_the_results": {"notes": ["This is the lowest state found from 16 collinear starts. With the two compared states relaxed and with the full k-points, this state lies 43 meV per Fe below parallel spins. Of the final runs with clear moments, the lowest is ferrimagnetic, with moments of up to 1.8 μB, and lies 33 meV per Fe above the ground state."]}}